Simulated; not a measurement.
{"formula": "Ti3O3N2", "space_group": "Cmcm", "property": "relaxed structure and formation energy", "method": {"name": "r²SCAN", "program": "dft", "known_error": "On oxides and halides in our tests, it missed measured formation enthalpies by 0.07 eV per atom and volumes by 1% on average. Its competing phases and elements may have used one too. Put on one zero, their energies agreed within 0.13 meV per atom in nine of ten, but about one magnetic run in fifty ended in another state."}, "notes": ["A learned potential took the relaxation's first steps, and DFT finished it. No distortion of lower symmetry was looked for, except any that an order of spins or orbitals brings, so the crystal may be unstable against one.", "The hull is built from a list of measured and predicted phases of these elements, in the same method. Most of those were relaxed by a learned potential and then loosely by DFT, which in a few left the potential's cell as it was.", "In our tests the cohesive energies of 22 transition metals missed by 0.4 eV per atom on average, and a compound carries its elements' errors in proportion.", "A label such as Ti1 counts that element's sites, in the structure's order.", "The formation energy is relative to ω-Ti (lower in r²SCAN than its usual form), O₂ molecules and N₂ molecules.", "The relaxed crystal is itself among the listed phases, one from the Materials Project.", "The gap in r²SCAN is typically 20 to 30% too narrow, by our tests."], "caution": "Some of these results are doubtful; see the notes after them.", "values": {"formation_energy_eV_per_atom": -2.603, "energy_above_hull_meV_per_atom": 14, "cohesive_energy_eV_per_atom": 6.62, "band_gap_eV": 1.86, "gap_is_direct": false, "least_direct_gap_eV": 1.95, "density_g_per_cm3": 3.99, "volume_Å3_per_atom": 11.42, "magnetic_order": "none", "dimensions_of_bonding": 3, "is_polar": false, "nearest_neighbours_Å": {"Ti–O": 1.93, "Ti–N": 1.98}, "neighbours": {"Ti1": "4 O (2 at 1.97 and 2 at 1.99 Å) and 2 N at 2.00 Å", "Ti2": "3 O (1 at 1.93, 1 at 1.94 and 1 at 2.20 Å) and 3 N (2 at 1.98 and 1 at 2.05 Å)", "O1": "4 Ti (2 at 1.97 and 2 at 2.20 Å)", "O2": "3 Ti (1 at 1.93, 1 at 1.94 and 1 at 1.99 Å)", "N": "4 Ti (2 at 1.98, 1 at 2.00 and 1 at 2.05 Å)"}, "shortest_distances_of_other_pairs_Å": {"Ti–Ti": 2.98}, "lowest_mixture_of_other_formulas": [{"formula": "TiO2", "space_group": "I4_1/amd", "share_of_atoms": 0.562, "formation_energy_eV_per_atom": -3.326, "structure_is_from": "the Materials Project"}, {"formula": "Ti8N9", "space_group": "P-1", "share_of_atoms": 0.398, "formation_energy_eV_per_atom": -1.872, "structure_is_from": "our own calculations"}, {"formula": "N2", "space_group": "Pa-3", "share_of_atoms": 0.039, "formation_energy_eV_per_atom": -0.016, "structure_is_from": "the Materials Project"}], "energy_above_that_mixture_meV_per_atom": 14}, "structure": {"cell": {"a": 3.814, "b": 9.749, "c": 9.833}, "sites": [["Ti", "4c", 0, 0.1992, 0.25], ["Ti", "8f", 0, 0.1433, 0.5528], ["O", "4c", 0, 0.7511, 0.25], ["O", "8f", 0, 0.0449, 0.118], ["N", "8f", 0, 0.3071, 0.0772]], "relaxed_in": "r²SCAN", "before_relaxation": {"source": "a calculated one from the Materials Project", "space_group": "Cmcm", "cell": {"a": 3.826, "b": 9.754, "c": 9.84}, "sites": [["Ti", "4c", 0, 0.1992, 0.25], ["Ti", "8f", 0, 0.1434, 0.5533], ["O", "4c", 0, 0.7514, 0.25], ["O", "8f", 0, 0.045, 0.1182], ["N", "8f", 0, 0.3077, 0.0771]]}}, "notes_on_the_results": {"notes": ["Through its 4 O and 2 N, Ti1 shares edges with 6 Ti, and corners with 4 Ti (Ti–O–Ti 150 to 158°). Through its 3 O and 3 N, Ti2 shares edges with 6 Ti, and corners with 4 Ti (Ti–N/O–Ti 124 to 158°).", "The TiO₂ in the mixture lies 14 meV per atom below its usual form, which is in space group P4_2/mnm (COD 9001681).", "Another structure of this formula, one from the Materials Project in space group Cm, lies 4 meV per atom below the crystal, which counts as a tie, and has nearly the same volume.", "No moments survive from a start with parallel spins.", "The band gap is indirect, from Γ to the zone-boundary point k = (0, 1, 0). The least direct gap lies at Γ. Here k is in the reciprocal axes of the conventional cell."]}, "run_times": {"relaxation_and_ground_state": ["The learned potential PET-MAD, first guess at the structure, which DFT may not use (16 atoms): 9 s on 4 vCPUs (Intel Xeon).", "r²SCAN single point, 2 runs (16 atoms): 9 s (48 k-points, spin-polarised) and 10 s (240 k-points) on 4 vCPUs.", "r²SCAN relaxation (16 atoms, 48 k-points, 7 steps): 9 s on 4 vCPUs (AMD EPYC 9R45).", "r²SCAN single point with band energies (16 atoms, 48 k-points, bands at 84 k-points): 7 s on 16 vCPUs (AMD EPYC).", "r²SCAN single point with band energies (16 atoms, 48 k-points, bands at 8 k-points): 10 s on 4 vCPUs (AMD EPYC).", "Together these used 5.0 vCPU-minutes."]}}